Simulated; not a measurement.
{"formula": "CrI2Cl", "space_group": "C2/m", "property": "magnetic ground state among collinear orders", "method": {"name": "r²SCAN+U+rVV10 (U = 1 eV on Cr)", "program": "dft", "known_error": "On oxides and halides with a U in our tests, it told rightly whether a magnet has a net moment or is an antiferromagnet in 158 of 184, missed measured ordered moments by 0.3 μB on average, and gave an order to 10 of 11 that really have none. Its competing phases and elements may have used any of our builds. Put on one zero, their energies agreed within 0.13 meV per atom in nine of ten, but about one magnetic run in fifty ended in another state."}, "notes": ["The moments are spins alone, and a site's is that within a sphere whose radius is about 0.4 of its atom's shortest bond.", "The values with spin–orbit coupling rest on a further run, with no atom moved and the spins started along c. All the others leave it out.", "In our tests on five chlorides and bromides, the gap in r²SCAN with a U was up to 1.5 eV too narrow."], "caution": "Some of these results are doubtful; see the notes after them.", "structure": {"cell": {"a": 6.819, "b": 11.196, "c": 6.928, "beta": 107.95}, "sites": [["Cr", "4g", 0, 0.157, 0], ["I", "8j", 0.2471, 0.3258, 0.2375], ["Cl", "4i", 0.1933, 0, 0.2036]], "relaxed_in": "r²SCAN+U+rVV10 (U = 1 eV on Cr)", "starting_structure": "a calculated one from the Open Quantum Materials Database"}, "values": {"magnetic_order": "ferromagnetic", "kind_of_order_is_decided_in_this_method": false, "net_moment_μB_per_formula_unit": 3.0, "magnetisation_T": 0.28, "site_moments_μB": {"Cr": 2.92, "I": -0.1}, "with_spin_orbit": {"sizes_of_spin_moments_μB": {"Cr": 2.93}, "net_spin_moment_μB_per_formula_unit": 3.01}, "without_it_on_the_same_k_points": {"sizes_of_spin_moments_μB": {"Cr": 2.92}, "net_spin_moment_μB_per_formula_unit": 3.0}, "list_of_orders": [{"order": "parallel spins", "energy_meV_per_magnetic_atom": 0}, {"order": "spins opposed in none of the Cr–Cr pairs at 3.52 Å, none at 4.00 Å and all at 6.93 Å", "energy_meV_per_magnetic_atom": 0.4}, {"order": "spins opposed in all of the Cr–Cr pairs at 3.52 Å, none at 4.00 Å and none at 6.93 Å", "energy_meV_per_magnetic_atom": 4.5}, {"order": "spins opposed in all of the Cr–Cr pairs at 3.52 Å, none at 4.00 Å and all at 6.93 Å", "energy_meV_per_magnetic_atom": 4.8}]}, "ground_state": {"method": "r²SCAN+U+rVV10", "program": "dft", "energy_above_hull_meV_per_atom": 21}, "notes_on_the_results": {"notes": ["By their coarse meshes of k-points, the list's energies can be several meV off.", "The magnetic order is undecided, since the lowest states are too close to rank with confidence. One of them has opposed spins and no net moment, and the values are for another.", "This is the lowest state found from 14 collinear starts. The list's distances and energies, per Cr, are from rougher runs with fewer k-points, on the structure relaxed from parallel spins. With the full k-points, and relaxed only where that promised a gain, the best other state lies 0.4 meV per Cr higher. The gap depends on the order: in r²SCAN+U+rVV10 and on the same k-points, another state, with opposed spins and no net moment, has a gap that is 0.23 eV wider. The list leaves out further states, from +8.0 up."]}}